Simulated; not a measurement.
{"formula": "CaAcAgTe3", "space_group": "P2_1/m", "property": "point defect", "of": {"defect": "N on Te's site", "site": ["Te", "2e", 0.5739, 0.25, 0.3353]}, "method": {"name": "DD-RSH-CAM supercell at one k-point, with the atoms held where r²SCAN+rVV10 left them after a search in PBEsol, and corrected for its size", "program": "VASP 6.6.1, with our DFT code for the band gap and the permittivities, and pydefect 0.10.1 for the correction", "known_error": "Four deep acceptors' levels were 0.4 to 1.2 eV deeper than measured."}, "notes": ["The remaining notes are on the crystal's structure and ground state.", "r²SCAN+rVV10 puts Cu's and Ag's filled d levels too high, so such a compound's gap is typically 0.6 to 1.1 eV too narrow, and can close.", "With spin–orbit coupling a gap in r²SCAN+rVV10 is usually too narrow, so it needn't be nearer the real one than the gap without."], "caution": "Some of these results are doubtful; see the notes after them.", "structure": {"cell": {"a": 9.079, "b": 4.47, "c": 9.881, "beta": 103.24}, "sites": [["Ag", "2e", 0.0786, 0.25, 0.0779], ["Ca", "2e", 0.6677, 0.25, 0.6609], ["Ac", "2e", 0.1873, 0.25, 0.7414], ["Te", "2e", 0.093, 0.25, 0.3696], ["Te", "2e", 0.5739, 0.25, 0.3353], ["Te", "2e", 0.7505, 0.25, 0.9899]], "relaxed_in": "r²SCAN+rVV10", "starting_structure": "a calculated one from the Alexandria database"}, "values": {"host_band_gap_eV": 1.69, "stable_charges": [1, -1], "further_charges_may_be_stable": true, "transition_levels": [{"charges": "+1/-1", "above_valence_band_eV": 0.49, "below_conduction_band_eV": 1.2}]}, "ground_state": {"method": "r²SCAN+rVV10", "program": "our DFT code", "energy_above_hull_meV_per_atom": 21, "magnetic_order": "none"}, "notes_on_the_results": {"notes": ["Charges from +1 to −1 were calculated, in a supercell of 48 atoms whose images lie 11.8 Å apart. There, at one mean-value k-point, away from Γ, VASP relaxed twelve defect structures with PBEsol, and then, with r²SCAN+rVV10, the best at each charge that the defect held. A relaxation stops, often at its first step in the second functional, once it is predicted to gain under 4 meV more in the first or 8 meV in the second, and that gain is counted. One that runs out of steps may have up to 50 meV left. The size correction (after Kumagai and Oba) uses a static permittivity of 12.0 to 15.8 by axis. Of three sites it is on the one that is lowest at a charge of −1, by 0.33 and 0.41 eV in PBEsol. Its other charges were started only there, and on another site its levels may differ.", "VASP then ran DD-RSH-CAM on three of the defect's structures and on the perfect cell, with the atoms held. Those are the states that were stable in r²SCAN or might become so, and the hybrid hasn't tested any other charge. The valence-band top is the perfect cell's highest level, moved by r²SCAN's step from its k-point to the true top, and the gap of 1.7 eV is DD-RSH-CAM's by our DFT code. These values leave out spin–orbit coupling, which narrows the ground state's gap by 0.21 eV. DD-RSH-CAM's share of exact exchange falls from 100% at short range to 13% at long range, which is the inverse of the crystal's electronic permittivity, and is half way between at 0.4 Å.", "As the Fermi level rises through the gap, the defect's charge goes from +1 to −1. (+1/−1) lies 0.49 eV above the valence-band top and 1.20 eV below the conduction-band bottom. It takes more than one electron at once, but there the charge 0 lies 0.07 eV higher, so near that a negative U isn't shown.", "Counting from the valence-band top, the study from r²SCAN+rVV10's energies, in HSE06's gap of 1.5 eV, has (+1/−1) at 0.24 eV. That puts (+1/−1) 1.24 eV below HSE06's conduction-band bottom.", "At a charge of −1, it has 1 Ca at 2.29 Å and 2 Ac at 2.35 Å, where Te had 3 Ca at 3.14 Å and 2 Ac at 3.32 Å (of which 2 Ca are now 3.95 Å away), and lies 0.9 Å off the site, and one Ca atom has moved 0.8 Å towards the defect's site. At a charge of +1, it has 1 Te at 2.05 Å and 2 Ac at 2.40 Å, where Te had 3 Ca at 3.14 Å and 2 Ac at 3.32 Å (of which 3 Ca are now 4.69 to 5.06 Å away), and lies 2.1 Å off the site.", "At a charge of +1 it has moved so far that it is really an interstitial beside a vacancy. Only the nearest neighbours are listed, so longer bonds may be left out."]}, "run_times": {"this_property": ["Our DFT code, r²SCAN DFPT permittivity and Born charges with their ground state (12 atoms, 72 k-points, 192-point k-mesh for the field's response in a reduced basis): 9.5 min on 16 vCPUs (Intel Xeon).", "Our DFT code, RPA@r²SCAN dielectric matrix at one q-point with its ground state (12 atoms, 2 k-points, 1,628 empty bands, 150 eV screening cutoff): 90 s on 16 vCPUs (Intel Xeon).", "Our DFT code, DD-RSH-CAM single point (12 atoms, 30 k-points): 4.3 min on 16 vCPUs (Intel Xeon).", "Our DFT code, DD-RSH-CAM's screened stand-in single point with band energies (12 atoms, 30 k-points, bands at 3 k-points): 3.8 min on 32 vCPUs (Intel Xeon).", "Our DFT code, r²SCAN single point, 2 runs (12 atoms): 26 s (30 k-points) and 66 s (100 k-points) on 4 vCPUs (Intel Xeon).", "Our DFT code, r²SCAN single point with band energies (12 atoms, 30 k-points, bands at 68 k-points): 12 s on 16 vCPUs (AMD EPYC).", "Our DFT code, r²SCAN single point with band energies, 3 runs (12 atoms): from 30 s (30 k-points, bands at 20 k-points) to 34 s (48 k-points, bands at 4 k-points) on 4 vCPUs (Intel Xeon), summing to 98 s.", "Our DFT code, HSE06 single point with band energies (12 atoms, 30 k-points, bands at 3 k-points): 2.8 min on 32 vCPUs (Intel Xeon).", "Our DFT code, r²SCAN DFPT Γ-point phonons, permittivity and Born charges with their ground state (12 atoms, 72 k-points, 192-point k-mesh for the field's response in a reduced basis): 14 min on 16 vCPUs (AMD EPYC).", "pydefect, finite-size charge corrections, 16 runs: 2 to 4 s each on 4 vCPUs (Intel Xeon), summing to 48 s.", "Its runs, timed or not, include those on the perfect crystal, and the semilocal search for the defect's structures."]}}